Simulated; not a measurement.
{"formula": "Cs2MnGaS4", "space_group": "Fddd", "property": "magnetic ground state among collinear orders", "method": {"name": "r²SCAN+rVV10", "program": "dft", "known_error": "On insulators without a U in our tests, it told rightly whether a magnet has a net moment or is an antiferromagnet in 124 of 135, missed measured ordered moments by 0.4 μB on average, and gave an order to 9 of 22 that really have none. Its competing phases and elements may have used any of our builds. Put on one zero, their energies agreed within 0.13 meV per atom in nine of ten, but about one magnetic run in fifty ended in another state."}, "notes": ["The moments are spins alone, and a site's is that within a sphere whose radius is about 0.4 of its atom's shortest bond.", "Without a U, the gap in r²SCAN+rVV10 of a compound with moments on an open d shell can be several times too narrow."], "caution": "Some of these results are doubtful; see the notes after them.", "values": {"magnetic_order": "antiferromagnetic", "kind_of_order_is_decided_in_this_method": true, "net_moment_μB_per_formula_unit": 0.0, "site_moments_μB": {"Mn": [3.47, -3.47]}, "list_of_orders": [{"order": "the ground state's order (spins opposed in all of the Mn–Mn pairs at 5.89 Å and 3/4 at 7.02 Å)", "energy_meV_per_magnetic_atom": -19.8}, {"order": "spins opposed in all of the Mn–Mn pairs at 5.89 Å and 1/4 at 7.02 Å", "energy_meV_per_magnetic_atom": -17.8}, {"order": "parallel spins", "energy_meV_per_magnetic_atom": 0}, {"order": "spins opposed in none of the Mn–Mn pairs at 5.89 Å and half at 7.02 Å", "energy_meV_per_magnetic_atom": 1.3}]}, "structure": {"origin_choice": 2, "cell": {"a": 5.907, "b": 13.925, "c": 23.661}, "sites": [["Cs", "16g", 0.125, 0.125, 0.3009], ["Mn", "8a", 0.125, 0.125, 0.125], ["Ga", "8b", 0.125, 0.125, 0.625], ["S", "32h", 0.1266, 0.2785, 0.4218]], "relaxed_in": "r²SCAN+rVV10", "starting_structure": "a calculated one from the Alexandria database"}, "ground_state": {"method": "r²SCAN+rVV10", "program": "dft", "energy_above_hull_meV_per_atom": 68}, "notes_on_the_results": {"notes": ["By their coarse meshes of k-points, the list's energies can be several meV off.", "Spins are opposed in all of the Mn–Mn pairs at 5.91 Å and in 3/4 at 7.02 Å. The spins form (111) layers 1.3 to 4.0 Å apart, two up and two down.", "This is the lowest state found from five collinear starts. The list's distances and energies, per Mn, are from rougher runs with fewer k-points, on the structure relaxed from parallel spins. With the two compared states relaxed and with the full k-points, this state lies 21 meV per Mn below parallel spins. The list leaves out further states, from +5.0 up. In the list, the state at 0 is a metal."]}}